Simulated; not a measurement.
{"formula": "La3Co2ScO9", "space_group": "P-3m1", "property": "electric field gradients and quadrupole couplings", "method": {"name": "r²SCAN+U (U = 2.3 eV on Co)", "program": "dft", "known_error": "In our tests on 74 crystals, none a known magnet or with a U, 83 quadrupole couplings lay typically 10% from the measured ones, but small ones can be far off, and in four salts with nearly degenerate d orbitals Fe's Mössbauer splittings were mostly 1.6 to 3 times too large."}, "notes": ["The gradients are for atoms at rest. Vzz is the tensor's principal value of largest size. A coupling is the size of eQVzz/h, for the isotope's tabulated quadrupole moment Q (Stone, IAEA, INDC(NDS)-0833, 2021). A site's number counts its element's sites in the structure's order.", "The remaining notes are on the crystal's structure and ground state.", "In a compound of low-spin Fe, Co or Ni without moments, the gap in r²SCAN+U can be too wide as well as too narrow."], "values": {"sites": {"La1": {"Vzz_1e21_V_per_m2": 0.69, "asymmetry": 0.0, "isotope": "139La", "quadrupole_coupling_size_MHz": 3.44, "highest_NQR_line_MHz": 0.738}, "La2": {"Vzz_1e21_V_per_m2": 0.94, "asymmetry": 0.0, "isotope": "139La", "quadrupole_coupling_size_MHz": 4.66, "highest_NQR_line_MHz": 0.999}, "Co": {"Vzz_1e21_V_per_m2": -0.098, "asymmetry": 0.0, "isotope": "59Co", "quadrupole_coupling_size_MHz": 0.998, "highest_NQR_line_MHz": 0.214}, "Sc": {"Vzz_1e21_V_per_m2": -0.59, "asymmetry": 0.0, "Vzz_axis": "along c", "isotope": "45Sc", "quadrupole_coupling_size_MHz": 3.15, "highest_NQR_line_MHz": 0.674}, "O1": {"Vzz_1e21_V_per_m2": 8.34, "asymmetry": 0.05, "isotope": "17O", "quadrupole_coupling_size_MHz": 5.16, "highest_NQR_line_MHz": 1.55}, "O2": {"Vzz_1e21_V_per_m2": 4.48, "asymmetry": 0.07, "isotope": "17O", "quadrupole_coupling_size_MHz": 2.77, "highest_NQR_line_MHz": 0.831}}}, "structure": {"cell": {"a": 5.455, "c": 6.738}, "sites": [["La", "1a", 0, 0, 0], ["La", "2d", "1/3", "2/3", 0.313], ["Co", "2d", "1/3", "2/3", 0.8347], ["Sc", "1b", 0, 0, 0.5], ["O", "3e", 0.5, 0, 0], ["O", "6i", 0.1724, 0.8276, 0.6775]], "relaxed_in": "r²SCAN+U (U = 2.3 eV on Co)", "starting_structure": "a calculated one from the Alexandria database"}, "ground_state": {"method": "r²SCAN+U", "program": "dft", "energy_above_hull_meV_per_atom": 35, "magnetic_order": "none"}, "run_times": {"this_property": ["r²SCAN+U single point with electric field gradients (15 atoms, 288 k-points): 21 s on 4 vCPUs (AMD EPYC)."]}}